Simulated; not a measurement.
{"formula": "Rb3K2TlCl6", "space_group": "C2/m", "property": "spin–orbit splittings at the band edges", "method": {"name": "r²SCAN with spin–orbit coupling", "program": "dft", "known_error": "In our tests on 11 semiconductors with no atom heavier than tellurium, r²SCAN's split-off energies were typically 5% under the measured ones (in Carrier and Wei, arXiv:cond-mat/0403409), while its gaps are usually too narrow, and its spin splittings have had only one test against measurement (Sakano et al., arXiv:1205.3005)."}, "notes": ["The bands, and so the gap, were made self-consistent with spin–orbit coupling, with no atom moved.", "The crystal has an inversion, which with time reversal keeps every level twofold, so no band's spins are split.", "Coordinates of k are in the reciprocal axes of the conventional cell.", "The remaining notes are on the crystal's structure and ground state.", "Without spin–orbit coupling, the gap in r²SCAN+rVV10 of a halide of Tl or Pb is typically about 10% too narrow.", "With spin–orbit coupling a gap in r²SCAN+rVV10 is usually too narrow, so it needn't be nearer the real one than the gap without."], "structure": {"cell": {"a": 19.737, "b": 4.531, "c": 9.079, "beta": 103.04}, "sites": [["Rb", "2a", 0, 0, 0], ["Rb", "4i", 0.3352, 0, 0.6655], ["K", "4i", 0.3324, 0, 0.1649], ["Tl", "2c", 0, 0, 0.5], ["Cl", "4i", 0.1664, 0, 0.594], ["Cl", "4i", 0.1693, 0, 0.0773], ["Cl", "4i", 0.4955, 0, 0.2505]], "relaxed_in": "r²SCAN+rVV10", "starting_structure": "a calculated one from the Alexandria database"}, "values": {"r²SCAN_gap_without_the_coupling_eV": 4.63, "r²SCAN_gap_with_the_coupling_eV": 4.32, "valence_top_at": "zone-boundary point k = (0.5, 0.5, −0.5)", "conduction_bottom_at": "zone-boundary point k = (1, 0, −0.5)", "valence_spin_splitting_meV": 0, "valence_spin_splitting_coefficient_α_eV_Å": 0, "conduction_spin_splitting_meV": 0, "conduction_spin_splitting_coefficient_α_eV_Å": 0}, "ground_state": {"method": "r²SCAN+rVV10", "program": "dft", "energy_above_hull_meV_per_atom": 11, "magnetic_order": "none"}, "notes_on_the_results": {"notes": ["Without the coupling, neither edge is a threefold level that lies clear of the other bands, so no split-off energy is given."]}, "run_times": {"this_property": ["r²SCAN single point, 2 runs (12 atoms): 15 s (24 k-points) and 38 s (108 k-points) on 4 vCPUs (Intel Xeon).", "r²SCAN single point with band energies (12 atoms, 24 k-points, bands at 80 k-points): 21 s on 16 vCPUs (Intel Xeon).", "r²SCAN single point with band energies, 2 runs (12 atoms, 24 k-points): 18 s (bands at 15 k-points) and 34 s (bands at 35 k-points) on 4 vCPUs (Intel Xeon).", "r²SCAN+SOC single point with band energies (12 atoms, 24 k-points, with a search for the band edges over many further k-points): 8 s on 16 vCPUs (AMD EPYC).", "Together these used 15 vCPU-minutes."]}}